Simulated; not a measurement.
{"formula": "GaSbS3", "space_group": "Pnma", "property": "Seebeck coefficient against doping and temperature", "of": {"carriers": "holes"}, "method": {"name": "Boltzmann equation at a constant relaxation time, on r²SCAN's bands with spin–orbit coupling and without rVV10", "program": "The DFT code and BoltzTraP2 26.3.1", "known_error": "In our only tests with gaps over 1 eV in r²SCAN, on three oxides and TiCoSb, whose gaps reach 2.2 eV, it fell short of all 14 measured coefficients, typically by a third. Our checks add no k-points between the lines that a note describes, so a value can occasionally be off by several times what they show, above all where many bands cross near an edge, as in a supercell."}, "notes": ["Each mass is that of one parabolic band with as many holes and the same conductivity or Seebeck coefficient.", "The values without an axis are for grains of all orientations side by side.", "While one sign of carrier conducts, the coefficient depends on how the relaxation time changes with energy, and not on its length. The second set of values has scattering in proportion to the density of states, which in doped crystals missed measurements by more, nearly always falling short, and sometimes had the wrong sign.", "The highest power factor is sought among the dopings of 10¹⁷ to 10²¹ per cm³ that give the coefficient the carriers' own sign, and leave the Fermi level within 0.5 eV of the gap.", "Doping only moves the Fermi level in the static crystal's bands, which is crude at 10²¹ per cm³. Phonon drag and polarons are left out, and whether the crystal can be so doped or so heated isn't calculated.", "The remaining notes are on the crystal's structure and ground state.", "The gap in r²SCAN+rVV10 is typically 20 to 30% too narrow, by our tests."], "structure": {"cell": {"a": 9.093, "b": 3.841, "c": 13.016}, "sites": [["Ga", "4c", 0.0933, 0.25, 0.0738], ["Sb", "4c", 0.0237, 0.25, 0.6284], ["S", "4c", 0.0529, 0.25, 0.8974], ["S", "4c", 0.148, 0.25, 0.462], ["S", "4c", 0.277, 0.25, 0.1863]], "relaxed_in": "r²SCAN+rVV10", "starting_structure": "a guess, made by putting other elements into another crystal's structure, and relaxing or resizing it with learned potentials"}, "values": {"net_doping_per_cm3": [1e+18, 1e+19, 1e+20, 1e+21], "seebeck_coefficient_microvolt_per_K": {"300 K": [676, 478, 281, 98], "600 K": [742, 544, 346, 152], "900 K": [778, 580, 381, 185]}, "seebeck_coefficient_with_scattering_by_density_of_states_microvolt_per_K": {"300 K": [643, 445, 246, 63], "600 K": [710, 512, 314, 124], "900 K": [747, 553, 355, 161]}, "seebeck_coefficient_by_axis_microvolt_per_K": {"a": {"300 K": [652, 453, 256, 74], "600 K": [732, 533, 336, 153], "900 K": [788, 590, 393, 205]}, "b": {"300 K": [679, 481, 284, 98], "600 K": [738, 540, 342, 145], "900 K": [770, 572, 373, 175]}, "c": {"300 K": [717, 519, 323, 146], "600 K": [797, 599, 401, 204], "900 K": [817, 620, 421, 219]}}, "conductivity_over_relaxation_time_1e18_per_ohm_m_s": {"300 K": [0.021, 0.21, 2.1, 18], "600 K": [0.016, 0.16, 1.6, 14], "900 K": [0.013, 0.13, 1.3, 11]}, "conductivity_over_relaxation_time_by_axis_1e18_per_ohm_m_s": {"a": {"300 K": [0.012, 0.12, 1.1, 7.7], "600 K": [0.0076, 0.076, 0.74, 6.1], "900 K": [0.006, 0.06, 0.59, 5.3]}, "b": {"300 K": [0.048, 0.48, 4.8, 42], "600 K": [0.037, 0.37, 3.6, 32], "900 K": [0.028, 0.28, 2.8, 25]}, "c": {"300 K": [0.0034, 0.034, 0.34, 3.9], "600 K": [0.0039, 0.039, 0.39, 4.1], "900 K": [0.0039, 0.039, 0.39, 3.9]}}, "undoped_seebeck_coefficient_microvolt_per_K": {"900 K": -396}, "undoped_seebeck_coefficient_with_scattering_by_density_of_states_microvolt_per_K": {"900 K": -888}, "undoped_seebeck_coefficient_by_axis_microvolt_per_K": {"a": {"900 K": -654}, "b": {"900 K": -68}, "c": {"900 K": -758}}, "undoped_conductivity_over_relaxation_time_1e18_per_ohm_m_s": {"900 K": 0.00039}, "undoped_conductivity_over_relaxation_time_by_axis_1e18_per_ohm_m_s": {"a": {"900 K": 0.00033}, "b": {"900 K": 0.00057}, "c": {"900 K": 0.00028}}, "undoped_carriers_of_each_sign_per_cm3": {"900 K": 8700000000000000.0}, "fermi_level_below_the_valence_band_top_eV": {"300 K": [-0.15, -0.09, -0.03, 0.06], "600 K": [-0.35, -0.23, -0.11, 0.03], "900 K": [-0.56, -0.39, -0.21, -0.01]}, "conductivity_mass_in_electron_masses": {"300 K": [1.3, 1.3, 1.4, 1.6], "600 K": [1.7, 1.7, 1.8, 2.0], "900 K": [2.2, 2.2, 2.2, 2.5]}, "seebeck_mass_in_electron_masses": {"300 K": [4.1, 4.1, 4.0, 3.5], "600 K": [3.4, 3.4, 3.4, 3.1], "900 K": [3.0, 3.0, 3.0, 2.8]}, "highest_power_factor_over_relaxation_time_1e10_W_per_m_K2_s": {"300 K": 22, "600 K": 34, "900 K": 39}, "doping_at_that_power_factor_per_cm3": {"300 K": 4e+20, "600 K": 7e+20, "900 K": 1e+21}, "seebeck_coefficient_at_that_power_factor_microvolt_per_K": {"300 K": 170, "600 K": 183, "900 K": 188}, "gap_of_these_bands_eV": 1.65}, "ground_state": {"method": "r²SCAN+rVV10", "program": "dft", "energy_above_hull_meV_per_atom": 33, "magnetic_order": "none"}, "notes_on_the_results": {"notes": ["The bands have a gap of 1.65 eV, against a gap of 1.68 eV without spin–orbit coupling.", "The sums count the calculated bands' states within 1.2 eV of the band edges, with BoltzTraP2's limit on the Fermi function's argument (fd._FD_XMAX) set to 60. For the second set, our script finds the mean squared velocity at each energy in bins of 0.005 meV, on up to eight randomly shifted k-meshes.", "BoltzTraP2 interpolated the bands from 727 k-points that symmetry leaves distinct, and misses further points near the edges by about 2 meV. The crystal's lattice planes lie up to 13.0 Å apart, so each k-point near a band edge was put on a line of 16 across the zone, at right angles to those planes. As a check, the sums were repeated with lines of half as many, and with a Fourier series that is smoother from one line to the next, each time with other random shifts. That changes the given tables of Seebeck coefficients and conductivities by 5% or less, with a coefficient's size taken as at least 86 μV/K and at most 500.", "The undoped values hang on the gap, and the coefficient above all on the assumption that electrons and holes have the same relaxation time. At 900 K they hold only for a perfect crystal, since a real one's defects can outnumber so few carriers. At 300 and 600 K so few carriers cross the gap that they aren't given."]}, "run_times": {"this_property": ["r²SCAN single point, 2 runs (20 atoms): 16 s (20 k-points) and 25 s (84 k-points) on 4 vCPUs (AMD EPYC).", "r²SCAN single point with band energies (20 atoms, 20 k-points, bands at 67 k-points): 12 s on 16 vCPUs (AMD EPYC).", "r²SCAN single point with band energies, 2 runs (20 atoms, 20 k-points): 17 s (bands at 12 k-points) and 17 s (bands at 7 k-points) on 4 vCPUs (AMD EPYC).", "r²SCAN+SOC single point with band energies, 4 runs (20 atoms, 20 k-points): from 28 s (bands at 9 k-points) to 1.8 min (bands at 91 k-points) on 16 vCPUs (Intel Xeon), summing to 4.4 min.", "r²SCAN+SOC single point with band energies, 3 runs (20 atoms, 20 k-points): from 3.9 min (bands at 176 k-points) to 5.0 min (bands at 177 k-points) on 16 vCPUs (Intel Xeon), summing to 13 min.", "BoltzTraP2, band interpolation and Boltzmann transport, 3 runs (20 atoms, 17 bands): from 18 s to 25 s (both of those: 727 irreducible k-points) on 4 vCPUs (AMD EPYC), summing to 65 s.", "Together these used 4.9 vCPU-hours."]}}